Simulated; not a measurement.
{"formula": "Mn3Au4", "space_group": "I4/mmm", "property": "altermagnetism and spin splitting", "method": {"name": "r²SCAN", "program": "dft", "known_error": "Its classing of a given order agreed with a second analysis for all 137 antiferromagnets in our tests, so it is as sure as the calculated order and structure."}, "notes": ["The values leave out spin–orbit coupling.", "The remaining notes are on the crystal's structure and ground state.", "r²SCAN can give a metal moments that are too large, or that the real one lacks, and can choose the wrong order.", "r²SCAN's large moments on Mn made several metals' volumes over 5% too large in our tests."], "values": {"is_altermagnet": false, "largest_spin_moment_within_a_sphere_μB": 4.17}, "structure": {"cell": {"a": 3.399, "c": 20.088}, "sites": [["Mn", "2a", 0, 0, 0], ["Mn", "4e", 0, 0, 0.2876], ["Au", "4e", 0, 0, 0.1499], ["Au", "4e", 0, 0, 0.4302]], "relaxed_in": "r²SCAN", "starting_structure": "a calculated one from the Alexandria database"}, "ground_state": {"method": "r²SCAN", "program": "dft", "energy_above_hull_meV_per_atom": 36, "magnetic_order": "antiferromagnetic"}, "notes_on_the_results": {"notes": ["In the calculated order, spins are opposed in all of the Mn2–Mn2 pairs at 2.84 Å and in none of the Mn1–Mn1 pairs at 3.40 Å. An element's sites are numbered as they come in the structure. The real crystal's pattern can be another.", "It isn't an altermagnet, since a translation takes one spin's atoms to the other's, which makes the two spins' bands the same at every k-point. None of the orders that were searched is one."]}}